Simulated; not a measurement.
{"formula": "TlSH", "space_group": "Cmcm", "property": "Bader charges", "method": {"name": "r²SCAN, with Bader's analysis of the density", "program": "our DFT code", "known_error": "In our tests on over 100 crystals, our DFT code's and VASP's mean charges of an element differed by 0.01 e in the median, and by about 0.3 e at most, in perchlorates, where our DFT code's match a calculation with all the electrons."}, "notes": ["A Bader charge is not an oxidation state: in a salt it's usually smaller, and in an alloy it also counts how the atoms share the space.", "Our own script averages the atoms' charges, and gives any maximum of the density on a bond between two like atoms of a non-metal or metalloid to those atoms.", "The values leave out spin–orbit coupling.", "The remaining notes are on the crystal's structure and ground state.", "The crystal's relaxation began in space group Ama2 with 6 atoms in the primitive cell, and ended within 0.03 Å of the higher symmetry of space group Cmcm.", "With spin–orbit coupling a gap in r²SCAN is usually too narrow, so it needn't be nearer the real one than the gap without."], "caution": "The crystal's structure or ground state is in some doubt; see the notes after the results.", "structure": {"cell": {"a": 4.745, "b": 6.572, "c": 8.579}, "sites": [["Tl", "4a", 0, 0, 0], ["H", "4c", 0, 0.4145, 0.25], ["S", "4c", 0, 0.6197, 0.25]], "relaxed_in": "r²SCAN", "starting_structure": "a calculated one from the Open Quantum Materials Database"}, "values": {"mean_charges_e": {"Tl": 0.62, "H": -0.05, "S": -0.58}, "mean_basin_volumes_Å3": {"Tl": 31.2, "H": 6.6, "S": 29.1}}, "ground_state": {"method": "r²SCAN", "program": "our DFT code", "energy_above_hull_meV_per_atom": 16, "magnetic_order": "none"}, "notes_on_the_results": {"notes": ["The remaining notes are on the crystal's structure and ground state.", "The crystal lies 16 meV per atom above another structure of this formula, one from OQMD in space group Pbcm.", "Without spin–orbit coupling, a narrow gap in r²SCAN of a compound of Sb, Te, Hg or Tl can be too wide as well as too narrow."]}, "run_times": {"this_property": ["Our DFT code, r²SCAN single point with Bader charges (6 atoms, 288 k-points): 9 s on 4 vCPUs (AMD EPYC)."]}}